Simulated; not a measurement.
{"formula": "AgGaTeSe", "space_group": "Cc", "property": "point defect", "of": {"defect": "Ga on Ag's site"}, "method": {"name": "r²SCAN+rVV10 supercell at one k-point, searched from several starting structures in PBEsol, corrected for its size, and set against HSE06's band edges", "program": "VASP 6.6.1, with our DFT code for the band edges and the permittivity, and pydefect 0.10.1 for the correction", "known_error": "This sort of defect wasn't checked systematically, but donors' levels deeper than 0.1 eV were 0.4 eV from measured ones on average, and anion vacancies' 0.6 eV; formation energies were 0.5 eV off for Schottky and Frenkel pairs, nearly all in halides, and a like calculation of neutral oxygen vacancies was 0.8 eV off."}, "notes": ["Charges from +2 to 0 were calculated, in a supercell of 48 atoms whose images lie 11.2 Å apart. There, at one mean-value k-point, away from Γ, VASP relaxed twelve defect structures with PBEsol, and then, with r²SCAN+rVV10, the best at each charge that the defect held. A relaxation stops, often at its first step in the second functional, once it is predicted to gain under 4 meV more in the first or 8 meV in the second, and that gain is counted. One that runs out of steps may have up to 50 meV left. The size correction (after Kumagai and Oba) uses a static permittivity of 11.2 to 11.7 by axis.", "Only the nearest neighbours are listed, so longer bonds may be left out.", "The remaining notes are on the crystal's structure and ground state.", "r²SCAN+rVV10 puts Cu's and Ag's filled d levels too high, so such a compound's gap is typically 0.6 to 1.1 eV too narrow, and can close."], "caution": "Some of these results are doubtful; see the notes after them.", "values": {"host_band_gap_eV": 1.29, "stable_charges": [2, 0], "further_charges_may_be_stable": true, "transition_levels": [{"charges": "+2/0", "above_valence_band_eV": 0.72, "below_conduction_band_eV": 0.57}], "formation_energy_with_fermi_level_at_valence_band_top_eV": {"+2": 0.03, "+1": 0.79, "0": 1.47}, "formation_energy_with_fermi_level_in_mid_gap_eV": 1.32, "growth_for_these_energies": {"favours_the_defect": "most", "chemical_potentials_from_elements_at_0_K_eV": {"Ga": -0.72, "Ag": 0.0}, "in_equilibrium_with": ["the phases into which the crystal would decompose, in its place", "elemental Ag", "solid Ag₂Te from the Materials Project", "solid AgGaTe₂ from the Materials Project"]}, "opposite_growth": {"chemical_potentials_from_elements_at_0_K_eV": {"Ga": -1.08, "Ag": -0.12}, "in_equilibrium_with": ["the phases into which the crystal would decompose, in its place", "elemental Te", "solid Ag₂Te from the Materials Project", "solid AgGaTe₂ from the Materials Project"], "adds_to_formation_energy_eV": 0.24}, "capture_of_a_carrier": {"charge_before": 0, "captures": "hole", "zero_phonon_line_eV": 0.68, "relaxation_energy_eV": 0.57, "mean_phonon_energy_meV": null, "huang_rhys_factor": null, "classical_barrier_to_nonradiative_capture_eV": null, "emission_peak_if_radiative_eV": null, "emission_width_at_300_K_eV": null}}, "structure": {"cell": {"a": 8.706, "b": 8.704, "c": 7.113, "beta": 126.12}, "sites": [["Ag", "4a", 0, 0.135, 0], ["Ga", "4a", 0.0229, 0.3848, 0.4991], ["Te", "4a", 0.152, 0.1351, 0.7505], ["Se", "4a", 0.1268, 0.3899, 0.2485]], "relaxed_in": "r²SCAN+rVV10", "starting_structure": "a calculated one from the Open Quantum Materials Database"}, "ground_state": {"method": "r²SCAN+rVV10", "program": "our DFT code", "energy_above_hull_meV_per_atom": 12, "magnetic_order": "none"}, "notes_on_the_results": {"notes": ["Aligned by the mean electrostatic potential, HSE06's valence-band top lies 0.30 eV below r²SCAN+rVV10's, and its conduction-band bottom 0.24 eV above r²SCAN+rVV10's, whose gap is 0.75 eV with the supercell's settings. These values leave out spin–orbit coupling, which narrows the ground state's gap by 0.09 eV. Unless it is said below, a deep level stays put while those edges move, so its depth changes by that edge's shift.", "The level (+2/0) takes more than one electron at once, but there the charge +1 lies 0.04 eV higher, so near that a negative U isn't shown.", "At a charge of +2, it has 2 Se at 2.50 Å and 2 Te at 2.66 Å, where Ag had 2 Se at 2.64 Å and 2 Te at 2.77 Å. At a charge of 0, it has 2 Se at 2.71 to 2.81 Å, 2 Te at 2.88 to 3.33 Å, 1 Ag at 2.93 Å and 2 Ga at 3.08 to 3.11 Å, where Ag had 2 Se at 2.64 Å and 2 Te at 2.77 Å (of which 1 Te is now 4.08 Å away), and lies 1.7 Å off the site.", "These energies put the crystal 12 meV per atom above its competing phases of other formulas, which is within the functional's error, so it is taken as level with them, which narrows the chemical potentials' range or fixes them.", "At a charge of 0 the defect can capture a hole from the valence-band top, which frees 0.68 eV. The atoms then rearrange, by 14.3 amu^½ Å in mass-weighted distance, and give 0.57 eV to phonons, so the emission peaks at 0.11 eV. An atom moves by 1.5 Å or more, so that distance is too long if a like site lies nearer. By the forces that set off that motion, the phonons' mean energy is 9 meV, and so the Huang–Rhys factor is 65. That makes the band 0.17 eV wide at half its height in the cold, and 0.41 eV at 300 K. The two states' parabolas cross 0.00 eV up, which is the classical barrier to capture without light. Any error in HSE06's gap passes into these energies. This capture is at the level (+1/0), 0.68 eV above the valence-band top and 0.61 eV below the conduction-band bottom. That isn't among the levels above, since the state at a charge of +1 misses being stable by 0.04 eV where it comes nearest. In that state, with one unpaired electron and 46% of the atoms' spin on one Ga and one Se, it has 2 Se at 2.65 Å and 2 Te at 2.80 Å, where Ag had 2 Se at 2.64 Å and 2 Te at 2.77 Å. One pair of parabolas doesn't describe so long a move, so the phonons' energy, the Huang–Rhys factor and the barrier can't be trusted. By these energies so much of what the capture frees goes to phonons that it would hardly give light, so its peak and width are only for information. In our tests in GaN, this method's emission peaks were 0.15 to 0.9 eV too low.", "No run was made at a negative charge, since the search stops where PBEsol shows no level of the defect's own for more electrons, so such a state isn't ruled out."]}, "run_times": {"this_property": ["Our DFT code, r²SCAN single point, 2 runs (8 atoms): 15 s (48 k-points) and 31 s (180 k-points) on 4 vCPUs (AMD EPYC).", "Our DFT code, r²SCAN single point with band energies (8 atoms, 5×5×5 k-mesh, bands at 171 k-points): 18 s on 16 vCPUs (AMD EPYC).", "Our DFT code, r²SCAN single point with band energies, 2 runs (8 atoms): 15 s (80 k-points, bands at 4 k-points) and 20 s (5×5×5 k-mesh, bands at 5 k-points) on 4 vCPUs (AMD EPYC).", "Our DFT code, HSE06 single point with band energies (8 atoms, 75 k-points, bands at 1 k-point): 1.8 min on 16 vCPUs (AMD EPYC).", "Our DFT code, HSE06 single point (8 atoms, 75 k-points): 94 s on 16 vCPUs (AMD EPYC).", "Our DFT code, r²SCAN DFPT Γ-point phonons, permittivity and Born charges with their ground state (8 atoms, 5×5×5 k-mesh, 294-point k-mesh for the density and further k-points of its own for the field's response): 3.2 min on 16 vCPUs (AMD EPYC).", "pydefect, finite-size charge corrections, 14 runs: 2 to 3 s each on 4 vCPUs, summing to 30 s.", "Its runs, timed or not, include those on the perfect crystal, and any on an element, but not those behind its hull of competing phases."]}}